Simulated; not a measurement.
{"material": "amorphous Er₀.₆Si₀.₄O₁.₇ on Si", "family": "amorphous insulators on silicon, germanium and other cubic channels", "design": {"channel": "Si", "host": "Er", "guest": "Si", "share": 0.4, "nitrogen": 0}, "what": "one periodic stack of amorphous Er₀.₆Si₀.₄O₁.₇ and Si(001), with two interfaces", "formula": "Er26O89Si105", "method": "A stack is periodic, with two abrupt interfaces on Si(001), and has no native oxide, interlayer, hydrogen or fixed charge. The insulator has just enough extra anions to take the electrons of the faces' cut bonds. The insulator was melted and quenched between the faces by the learned potential PET-MAD, with every mass set to 25 u, under restraints that keep the channel whole, its back bonds free of anions, the anions apart and the film unpolarised. Then r²SCAN relaxed it for up to about eight steps at one k-point, with the channel's inner planes held, and lined up the two sides by the potentials at their atoms. The insulator's edges are medians over 6 cells of the glass alone, which PET-MAD quenched and r²SCAN relaxed. They are from PBE0 with 1/ε∞ of exact exchange, in one snapshot of PET-MAD's zero-point and 300 K vibrations. The channel's edges are HSE06's at r²SCAN's lattice, with the valence edge raised as spin–orbit coupling raises r²SCAN's. The code is our DFT code, but for the channel's lattice and spin–orbit shift and the glass's ε∞, which are VASP's.", "check_against_measurements": {"summary": "This method failed its check, against internal photoemission from one group on 12 channels and photoemission from seven groups on silicon. Between channels, a change in the insulator's conduction edge over the channel's valence edge was 0.68 eV off (root mean square), where 0.5 was allowed and predicting no change gives 0.70. A change of insulator was 0.69 eV off for electrons, against 0.64, and 0.87 for holes, against 0.92. Without silica, both were about twice as far off as predicting no change. Against internal photoemission, the conduction edges of insulators other than silica lay 0.5 eV too low on silicon, on average, and 0.5 eV too high on germanium. Barriers for holes were 0.7 eV too high on average, and Al₂O₃'s and HfO₂'s on silicon 0.9 to 2.3 eV too high. Nine of the alloy channels weren't compared, SiGe among them. The channel's gap, which the barrier for electrons subtracts, is unchecked, as are the density, the permittivity and the bonds.", "properties": {}}, "known_limit": "Where our DFT code holds a lanthanide's 4f shell in the core, it uses pslibrary's PAW files with an added f projector. That projector was set by agreement with VASP, so a repeat in VASP isn't wholly independent.", "caveats": ["The potential feels no long-range field, and it sets where the ions near the interface end up, and so the interface's dipole. Melting eight pairs again in r²SCAN moved their mean barriers by up to 0.7 eV, and the standard errors leave that out.", "A stack has a gap if r²SCAN gives it over 0.3 eV at its one k-point. The others are averaged in, and the mean is unsound if they are the majority.", "The learned potential treated Er as Y. DFT has Er with its 4f shell in the core, so the edges leave out any 4f levels.", "By our own rule, a cell is partly crystallised if its cations' strongest Bragg peak is over half a perfect crystal's. Glassy ones have 0.15 to 0.4 of it, and some lie between.", "The hybrid's gaps of these glasses can miss those of real films by about 2 eV either way. Silica's is 9.9 eV against a measured 8.9 (Afanas'ev and Stesmans, 2000)."], "this_stack": {"electron_barrier_ev": 1.901, "hole_barrier_ev": 3.832, "r2scan_gap_at_one_k_point_ev": 1.281}, "mean_of_all_stacks": {"electron_barrier_ev": 2.147, "hole_barrier_ev": 3.586, "percent_with_a_gap": 100.0}, "partly_crystallised": false, "strongest_bragg_peak_of_the_cations": 0.173, "mean_atom_of_the_channel_faces": {"bonds_to_insulator_anions": 2.062, "bonds_to_insulator_cations": 0.0, "bonds_along_the_face": 0.0, "share_with_under_four_bonds": 0.0}, "largest_force_left_ev_angstrom": 0.17, "quench_ps": 13.8, "structure_from_learned_potential": {"lattice_angstrom": [[10.88, 0.0, 0.0], [0.0, 10.88, 0.0], [0.0, 0.0, 31.305]], "sites_fractional": [["Si", 0.0309, 0.0204, 0.4392], ["Si", 0.2343, 0.239, 0.4325], ["Si", 0.0326, 0.5339, 0.4393], ["Si", 0.2386, 0.7541, 0.4301], ["Si", 0.4989, 0.0471, 0.4414], ["Si", 0.7239, 0.2366, 0.4327], ["Si", 0.5312, 0.5271, 0.4413], ["Si", 0.7331, 0.7398, 0.4341], ["Si", 0.1206, 0.3811, 0.3932], ["Si", 0.3725, 0.1334, 0.3883], ["Si", 0.1215, 0.8845, 0.3885], ["Si", 0.3832, 0.6287, 0.3946], ["Si", 0.6243, 0.3847, 0.3915], ["Si", 0.8753, 0.1223, 0.3962], ["Si", 0.6139, 0.8862, 0.3975], ["Si", 0.8766, 0.6262, 0.3935], ["Si", 0.9969, 0.2512, 0.3499], ["Si", 0.2529, 0.0024, 0.3462], ["Si", 0.9976, 0.751, 0.3478], ["Si", 0.2542, 0.5013, 0.3498], ["Si", 0.5019, 0.2568, 0.3472], ["Si", 0.7493, 0.9985, 0.3508], ["Si", 0.5019, 0.7558, 0.3496], ["Si", 0.755, 0.5022, 0.3481], ["Si", 0.125, 0.125, 0.3041], ["Si", 0.375, 0.375, 0.3041], ["Si", 0.125, 0.625, 0.3041], ["Si", 0.375, 0.875, 0.3041], ["Si", 0.625, 0.125, 0.3041], ["Si", 0.875, 0.375, 0.3041], ["Si", 0.625, 0.625, 0.3041], ["Si", 0.875, 0.875, 0.3041], ["Si", 0.0, 0.0, 0.2607], ["Si", 0.25, 0.25, 0.2607], ["Si", 0.0, 0.5, 0.2607], ["Si", 0.25, 0.75, 0.2607], ["Si", 0.5, 0.0, 0.2607], ["Si", 0.75, 0.25, 0.2607], ["Si", 0.5, 0.5, 0.2607], ["Si", 0.75, 0.75, 0.2607], ["Si", 0.125, 0.375, 0.2172], ["Si", 0.375, 0.125, 0.2172], ["Si", 0.125, 0.875, 0.2172], ["Si", 0.375, 0.625, 0.2172], ["Si", 0.625, 0.375, 0.2172], ["Si", 0.875, 0.125, 0.2172], ["Si", 0.625, 0.875, 0.2172], ["Si", 0.875, 0.625, 0.2172], ["Si", 0.0, 0.25, 0.1738], ["Si", 0.25, 0.0, 0.1738], ["Si", 0.0, 0.75, 0.1738], ["Si", 0.25, 0.5, 0.1738], ["Si", 0.5, 0.25, 0.1738], ["Si", 0.75, 0.0, 0.1738], ["Si", 0.5, 0.75, 0.1738], ["Si", 0.75, 0.5, 0.1738], ["Si", 0.125, 0.125, 0.1303], ["Si", 0.375, 0.375, 0.1303], ["Si", 0.125, 0.625, 0.1303], ["Si", 0.375, 0.875, 0.1303], ["Si", 0.625, 0.125, 0.1303], ["Si", 0.875, 0.375, 0.1303], ["Si", 0.625, 0.625, 0.1303], ["Si", 0.875, 0.875, 0.1303], ["Si", 0.006, 0.9936, 0.0871], ["Si", 0.2537, 0.2491, 0.0852], ["Si", 0.9959, 0.4991, 0.0831], ["Si", 0.2519, 0.7478, 0.089], ["Si", 0.4958, 0.0029, 0.0881], ["Si", 0.7517, 0.2504, 0.0858], ["Si", 0.5047, 0.4951, 0.0852], ["Si", 0.7578, 0.7414, 0.0862], ["Si", 0.1286, 0.3719, 0.041], ["Si", 0.3754, 0.1219, 0.04], ["Si", 0.1339, 0.8684, 0.0436], ["Si", 0.3756, 0.6262, 0.0463], ["Si", 0.6286, 0.3704, 0.0387], ["Si", 0.8837, 0.1219, 0.0452], ["Si", 0.6231, 0.8692, 0.0507], ["Si", 0.87, 0.6217, 0.0347], ["Si", 0.035, 0.2126, 0.0008], ["Si", 0.2605, 0.9852, 0.9969], ["Si", 0.0338, 0.7276, 0.9976], ["Si", 0.2437, 0.5161, 0.0015], ["Si", 0.5332, 0.2103, 0.9977], ["Si", 0.7372, 0.0016, 0.0103], ["Si", 0.4808, 0.7759, 0.0058], ["Si", 0.7467, 0.4828, 0.9874], ["Si", 0.0887, 0.633, 0.7027], ["Si", 0.0845, 0.0662, 0.6932], ["Er", 0.2649, 0.6982, 0.8044], ["O", 0.8945, 0.0215, 0.796], ["O", 0.3299, 0.2662, 0.6591], ["O", 0.778, 0.4898, 0.5282], ["O", 0.38, 0.2841, 0.822], ["O", 0.5141, 0.0879, 0.7951], ["O", 0.0318, 0.7429, 0.6722], ["O", 0.6471, 0.1119, 0.9942], ["O", 0.1218, 0.0906, 0.9934], ["O", 0.6489, 0.2842, 0.5454], ["O", 0.7455, 0.1257, 0.7112], ["Er", 0.6943, 0.0473, 0.7698], ["Er", 0.6477, 0.8892, 0.6168], ["Er", 0.9511, 0.407, 0.6682], ["Si", 0.4139, 0.1372, 0.8268], ["O", 0.6321, 0.5226, 0.6007], ["O", 0.0878, 0.6552, 0.835], ["O", 0.5673, 0.4225, 0.7938], ["Si", 0.1905, 0.9782, 0.8343], ["O", 0.6655, 0.8713, 0.7322], ["Si", 0.7422, 0.5661, 0.6319], ["O", 0.781, 0.228, 0.8003], ["Si", 0.6619, 0.7328, 0.8567], ["O", 0.8805, 0.3287, 0.7287], ["O", 0.2859, 0.8738, 0.8487], ["O", 0.6301, 0.6394, 0.4553], ["Er", 0.3807, 0.6806, 0.6884], ["O", 0.9126, 0.8021, 0.7688], ["O", 0.7424, 0.8215, 0.8885], ["O", 0.804, 0.9505, 0.6579], ["O", 0.6516, 0.2114, 0.8762], ["O", 0.0902, 0.0356, 0.867], ["Er", 0.1008, 0.8366, 0.6143], ["Si", 0.8173, 0.0978, 0.668], ["Si", 0.4054, 0.3553, 0.6924], ["O", 0.1897, 0.4903, 0.5579], ["O", 0.9672, 0.9573, 0.5825], ["O", 0.7818, 0.3028, 0.474], ["O", 0.126, 0.5132, 0.6739], ["Er", 0.6828, 0.4317, 0.7354], ["O", 0.8739, 0.3271, 0.8855], ["O", 0.7841, 0.9221, 0.968], ["O", 0.7044, 0.641, 0.7465], ["O", 0.5513, 0.3237, 0.6911], ["Er", 0.5956, 0.2658, 0.6168], ["O", 0.2635, 0.6944, 0.6251], ["O", 0.5025, 0.4389, 0.8703], ["O", 0.749, 0.6136, 0.8491], ["O", 0.97, 0.5884, 0.7305], ["Er", 0.2327, 0.9975, 0.5112], ["Si", 0.3666, 0.7659, 0.5955], ["O", 0.0559, 0.7229, 0.5523], ["O", 0.8097, 0.7987, 0.4719], ["O", 0.0153, 0.5032, 0.4885], ["O", 0.4091, 0.2836, 0.5797], ["O", 0.302, 0.2947, 0.4732], ["O", 0.3328, 0.5169, 0.8129], ["O", 0.0604, 0.3406, 0.6138], ["O", 0.7838, 0.1858, 0.6274], ["O", 0.5025, 0.2187, 0.9459], ["Si", 0.8891, 0.3157, 0.7793], ["O", 0.0188, 0.2792, 0.8013], ["O", 0.1466, 0.1202, 0.4501], ["O", 0.431, 0.1005, 0.8769], ["O", 0.0176, 0.7872, 0.9486], ["O", 0.2926, 0.8897, 0.578], ["O", 0.6608, 0.5109, 0.947], ["Si", 0.9851, 0.9293, 0.7717], ["Si", 0.773, 0.341, 0.5243], ["O", 0.1684, 0.0068, 0.6553], ["O", 0.7238, 0.707, 0.649], ["O", 0.7081, 0.791, 0.5597], ["Er", 0.1165, 0.6369, 0.9068], ["O", 0.3872, 0.8874, 0.9913], ["Si", 0.7437, 0.9416, 0.9182], ["O", 0.5254, 0.7146, 0.8739], ["O", 0.8324, 0.4463, 0.7958], ["O", 0.2393, 0.966, 0.9434], ["O", 0.7511, 0.4722, 0.6725], ["O", 0.502, 0.4741, 0.4892], ["O", 0.1886, 0.1181, 0.5635], ["O", 0.4218, 0.0526, 0.4868], ["O", 0.6484, 0.8034, 0.8095], ["O", 0.9694, 0.1356, 0.6676], ["O", 0.1507, 0.1574, 0.725], ["Er", 0.9121, 0.6282, 0.8014], ["O", 0.3028, 0.6811, 0.9068], ["Er", 0.6172, 0.6162, 0.5387], ["Si", 0.9479, 0.3614, 0.9288], ["O", 0.1376, 0.6192, 0.9845], ["Er", 0.9096, 0.1501, 0.8513], ["Er", 0.3323, 0.1051, 0.6142], ["O", 0.2715, 0.8139, 0.4767], ["Er", 0.8382, 0.778, 0.7011], ["O", 0.4702, 0.7952, 0.632], ["Er", 0.0417, 0.9903, 0.936], ["Er", 0.9975, 0.1585, 0.5881], ["Er", 0.8996, 0.8389, 0.531], ["Er", 0.7017, 0.4024, 0.8539], ["O", 0.2711, 0.093, 0.8133], ["O", 0.8553, 0.0272, 0.9018], ["O", 0.5217, 0.7332, 0.9586], ["O", 0.0073, 0.9627, 0.7212], ["Si", 0.5543, 0.1427, 0.9048], ["O", 0.8835, 0.5438, 0.6144], ["O", 0.342, 0.3606, 0.7381], ["O", 0.4691, 0.726, 0.7518], ["O", 0.6076, 0.1521, 0.4516], ["O", 0.0237, 0.9611, 0.487], ["O", 0.0026, 0.2282, 0.948], ["Si", 0.6142, 0.7554, 0.7606], ["Er", 0.4685, 0.5587, 0.9253], ["Er", 0.9848, 0.4782, 0.5576], ["O", 0.8991, 0.2895, 0.5463], ["O", 0.4104, 0.6838, 0.5549], ["Er", 0.2487, 0.4286, 0.6185], ["O", 0.1445, 0.6404, 0.446], ["O", 0.3938, 0.4942, 0.6698], ["Er", 0.2101, 0.2707, 0.7749], ["O", 0.533, 0.0692, 0.6157], ["O", 0.8631, 0.4012, 0.9695], ["O", 0.1199, 0.9139, 0.7937], ["O", 0.2092, 0.6816, 0.7302], ["O", 0.0518, 0.4576, 0.9175], ["Er", 0.46, 0.2785, 0.5139], ["Si", 0.4439, 0.4248, 0.8228], ["Er", 0.2146, 0.6432, 0.5196], ["O", 0.3255, 0.4667, 0.9629], ["O", 0.6041, 0.0007, 0.9161], ["Er", 0.3984, 0.8526, 0.9128]]}, "structure_after_r2scan": {"lattice_angstrom": [[10.88, 0.0, 0.0], [0.0, 10.88, 0.0], [0.0, 0.0, 31.305]], "sites_fractional": [["Si", 0.0296, 0.0205, 0.4387], ["Si", 0.2334, 0.2386, 0.4327], ["Si", 0.0305, 0.5351, 0.4394], ["Si", 0.2379, 0.7549, 0.4302], ["Si", 0.4961, 0.0455, 0.4397], ["Si", 0.7208, 0.2358, 0.4323], ["Si", 0.5312, 0.5259, 0.4409], ["Si", 0.7316, 0.74, 0.4343], ["Si", 0.1181, 0.381, 0.3941], ["Si", 0.3707, 0.1347, 0.3877], ["Si", 0.1209, 0.8851, 0.3884], ["Si", 0.3827, 0.6291, 0.3951], ["Si", 0.6238, 0.3846, 0.391], ["Si", 0.8731, 0.122, 0.3962], ["Si", 0.6131, 0.886, 0.3975], ["Si", 0.8749, 0.6273, 0.3939], ["Si", 0.9964, 0.2508, 0.3499], ["Si", 0.2522, 0.0022, 0.3458], ["Si", 0.9975, 0.7504, 0.3478], ["Si", 0.253, 0.501, 0.3501], ["Si", 0.5018, 0.2564, 0.3467], ["Si", 0.7484, 0.998, 0.3505], ["Si", 0.5017, 0.7549, 0.3495], ["Si", 0.7554, 0.5023, 0.3478], ["Si", 0.125, 0.125, 0.3041], ["Si", 0.375, 0.375, 0.3041], ["Si", 0.125, 0.625, 0.3041], ["Si", 0.375, 0.875, 0.3041], ["Si", 0.625, 0.125, 0.3041], ["Si", 0.875, 0.375, 0.3041], ["Si", 0.625, 0.625, 0.3041], ["Si", 0.875, 0.875, 0.3041], ["Si", 0.0, 0.0, 0.2607], ["Si", 0.25, 0.25, 0.2607], ["Si", 0.0, 0.5, 0.2607], ["Si", 0.25, 0.75, 0.2607], ["Si", 0.5, 0.0, 0.2607], ["Si", 0.75, 0.25, 0.2607], ["Si", 0.5, 0.5, 0.2607], ["Si", 0.75, 0.75, 0.2607], ["Si", 0.125, 0.375, 0.2172], ["Si", 0.375, 0.125, 0.2172], ["Si", 0.125, 0.875, 0.2172], ["Si", 0.375, 0.625, 0.2172], ["Si", 0.625, 0.375, 0.2172], ["Si", 0.875, 0.125, 0.2172], ["Si", 0.625, 0.875, 0.2172], ["Si", 0.875, 0.625, 0.2172], ["Si", 0.0, 0.25, 0.1738], ["Si", 0.25, 0.0, 0.1738], ["Si", 0.0, 0.75, 0.1738], ["Si", 0.25, 0.5, 0.1738], ["Si", 0.5, 0.25, 0.1738], ["Si", 0.75, 0.0, 0.1738], ["Si", 0.5, 0.75, 0.1738], ["Si", 0.75, 0.5, 0.1738], ["Si", 0.125, 0.125, 0.1303], ["Si", 0.375, 0.375, 0.1303], ["Si", 0.125, 0.625, 0.1303], ["Si", 0.375, 0.875, 0.1303], ["Si", 0.625, 0.125, 0.1303], ["Si", 0.875, 0.375, 0.1303], ["Si", 0.625, 0.625, 0.1303], ["Si", 0.875, 0.875, 0.1303], ["Si", 0.0047, 0.9953, 0.0868], ["Si", 0.2522, 0.2498, 0.085], ["Si", 0.9954, 0.499, 0.0825], ["Si", 0.2506, 0.7487, 0.0888], ["Si", 0.4959, 0.0022, 0.0872], ["Si", 0.7504, 0.2508, 0.0858], ["Si", 0.5033, 0.4964, 0.0854], ["Si", 0.7568, 0.7423, 0.0858], ["Si", 0.128, 0.3725, 0.0395], ["Si", 0.3711, 0.1212, 0.0395], ["Si", 0.1314, 0.8696, 0.0432], ["Si", 0.3742, 0.6269, 0.0459], ["Si", 0.6252, 0.3705, 0.0389], ["Si", 0.8817, 0.1234, 0.0445], ["Si", 0.6236, 0.8687, 0.0485], ["Si", 0.8684, 0.6222, 0.0336], ["Si", 0.0319, 0.2125, 0.9995], ["Si", 0.2561, 0.9835, 0.9957], ["Si", 0.0327, 0.7296, 0.9967], ["Si", 0.2432, 0.5185, 0.0001], ["Si", 0.5293, 0.2112, 0.9981], ["Si", 0.7368, 0.0045, 0.0085], ["Si", 0.4766, 0.7769, 0.0048], ["Si", 0.741, 0.484, 0.9883], ["Si", 0.0823, 0.642, 0.7012], ["Si", 0.0786, 0.0671, 0.6903], ["Er", 0.2485, 0.7015, 0.8027], ["O", 0.8967, 0.0297, 0.7947], ["O", 0.3365, 0.2743, 0.6515], ["O", 0.7758, 0.4869, 0.5284], ["O", 0.3768, 0.2936, 0.8188], ["O", 0.5197, 0.0989, 0.7947], ["O", 0.0271, 0.7507, 0.67], ["O", 0.6429, 0.1129, 0.9939], ["O", 0.1151, 0.088, 0.9907], ["O", 0.6482, 0.2795, 0.5456], ["O", 0.7441, 0.1305, 0.7111], ["Er", 0.697, 0.0548, 0.7694], ["Er", 0.6442, 0.885, 0.6148], ["Er", 0.9418, 0.4155, 0.6662], ["Si", 0.4151, 0.1476, 0.8251], ["O", 0.6292, 0.5372, 0.5987], ["O", 0.0785, 0.6578, 0.8337], ["O", 0.5668, 0.4261, 0.7899], ["Si", 0.193, 0.9825, 0.8323], ["O", 0.6719, 0.8797, 0.733], ["Si", 0.7406, 0.5751, 0.6297], ["O", 0.785, 0.2338, 0.8003], ["Si", 0.6557, 0.7364, 0.8557], ["O", 0.8735, 0.3378, 0.7264], ["O", 0.2825, 0.8733, 0.8471], ["O", 0.6294, 0.6388, 0.4557], ["Er", 0.3751, 0.6869, 0.686], ["O", 0.9098, 0.8084, 0.7683], ["O", 0.7377, 0.8291, 0.8861], ["O", 0.7936, 0.9532, 0.6572], ["O", 0.6406, 0.2273, 0.8751], ["O", 0.0939, 0.0414, 0.8652], ["Er", 0.0985, 0.8427, 0.6117], ["Si", 0.8092, 0.1001, 0.6666], ["Si", 0.4055, 0.3596, 0.6881], ["O", 0.1783, 0.4983, 0.561], ["O", 0.9569, 0.9593, 0.5826], ["O", 0.7796, 0.3003, 0.474], ["O", 0.1144, 0.5194, 0.6727], ["Er", 0.6817, 0.4392, 0.7323], ["O", 0.8712, 0.3294, 0.8834], ["O", 0.7872, 0.9349, 0.9643], ["O", 0.7085, 0.6467, 0.7457], ["O", 0.552, 0.3334, 0.6872], ["Er", 0.5841, 0.2511, 0.6137], ["O", 0.2571, 0.7002, 0.624], ["O", 0.5028, 0.4509, 0.8662], ["O", 0.7428, 0.6165, 0.8481], ["O", 0.9661, 0.599, 0.7302], ["Er", 0.2278, 0.9961, 0.5093], ["Si", 0.3623, 0.7657, 0.5931], ["O", 0.0557, 0.736, 0.5508], ["O", 0.8086, 0.7971, 0.4725], ["O", 0.0208, 0.5111, 0.4902], ["O", 0.4127, 0.2544, 0.5724], ["O", 0.3009, 0.2932, 0.4738], ["O", 0.3348, 0.5295, 0.8081], ["O", 0.0524, 0.3413, 0.6144], ["O", 0.7736, 0.1879, 0.6266], ["O", 0.4971, 0.2224, 0.9464], ["Si", 0.8882, 0.3227, 0.777], ["O", 0.021, 0.2864, 0.797], ["O", 0.1471, 0.1183, 0.4504], ["O", 0.4258, 0.1119, 0.8755], ["O", 0.017, 0.7904, 0.9474], ["O", 0.2913, 0.8934, 0.5768], ["O", 0.6494, 0.5163, 0.9497], ["Si", 0.9838, 0.9344, 0.7702], ["Si", 0.7702, 0.3382, 0.5242], ["O", 0.1624, 0.0094, 0.6523], ["O", 0.7271, 0.7154, 0.6479], ["O", 0.7061, 0.7892, 0.5582], ["Er", 0.1099, 0.6401, 0.9058], ["O", 0.3844, 0.8895, 0.9898], ["Si", 0.7432, 0.952, 0.9144], ["O", 0.5211, 0.7196, 0.8748], ["O", 0.8311, 0.4522, 0.7942], ["O", 0.2338, 0.9628, 0.9421], ["O", 0.7496, 0.4841, 0.671], ["O", 0.5057, 0.4682, 0.4886], ["O", 0.1759, 0.1116, 0.5625], ["O", 0.4171, 0.0484, 0.485], ["O", 0.6386, 0.8032, 0.8083], ["O", 0.9622, 0.1345, 0.6651], ["O", 0.1468, 0.1577, 0.722], ["Er", 0.9015, 0.6352, 0.7994], ["O", 0.2955, 0.6802, 0.9058], ["Er", 0.615, 0.6171, 0.5367], ["Si", 0.9408, 0.3645, 0.9276], ["O", 0.1366, 0.6218, 0.9831], ["Er", 0.9203, 0.1585, 0.8488], ["Er", 0.3276, 0.1043, 0.6092], ["O", 0.2655, 0.812, 0.4779], ["Er", 0.8368, 0.7885, 0.6999], ["O", 0.4688, 0.7909, 0.6294], ["Er", 0.0396, 0.9921, 0.9336], ["Er", 0.9938, 0.1567, 0.5879], ["Er", 0.8967, 0.8429, 0.5305], ["Er", 0.6994, 0.4042, 0.8497], ["O", 0.2745, 0.0961, 0.8106], ["O", 0.8567, 0.0329, 0.8963], ["O", 0.5116, 0.733, 0.9571], ["O", 0.0028, 0.9641, 0.7193], ["Si", 0.5485, 0.1523, 0.9039], ["O", 0.8813, 0.5472, 0.6121], ["O", 0.338, 0.3525, 0.7332], ["O", 0.474, 0.7308, 0.7448], ["O", 0.6023, 0.1537, 0.4525], ["O", 0.0212, 0.9619, 0.487], ["O", 0.9989, 0.2323, 0.9468], ["Si", 0.6152, 0.7605, 0.7582], ["Er", 0.4667, 0.5604, 0.9234], ["Er", 0.9791, 0.4711, 0.5573], ["O", 0.8974, 0.2866, 0.546], ["O", 0.4024, 0.682, 0.5526], ["Er", 0.2312, 0.4399, 0.6213], ["O", 0.1439, 0.6401, 0.4448], ["O", 0.3845, 0.5011, 0.6688], ["Er", 0.2104, 0.2668, 0.7713], ["O", 0.5277, 0.0607, 0.6156], ["O", 0.8529, 0.4009, 0.9677], ["O", 0.1198, 0.9192, 0.7917], ["O", 0.205, 0.6874, 0.7283], ["O", 0.0427, 0.4647, 0.9177], ["Er", 0.4668, 0.2686, 0.5087], ["Si", 0.4429, 0.4343, 0.819], ["Er", 0.1998, 0.6418, 0.5179], ["O", 0.3252, 0.4718, 0.9611], ["O", 0.6048, 0.0124, 0.9137], ["Er", 0.3903, 0.8471, 0.9123]]}, "definitions": "The barrier for holes is the channel's valence edge less the insulator's, and that for electrons is the insulator's conduction edge less the channel's. By our own rule, the glass's valence edge passes over one filled level for every 20 anions, which in oxides usually puts it 0.2 to 0.7 eV under the highest, and with nitrogen can put it further. Its conduction edge passes over up to as many empty levels that are spread over fewer than ten atoms.", "run_times": ["r²SCAN and HSE06 on the channel's crystal in our DFT code (8 atoms): 26 s on 16 vCPUs (Intel Xeon).", "melt, quench and vibrations of the glass with PET-MAD, 6 runs (108 atoms): 852 to 1,133 s each on 4 vCPUs (Intel Xeon).", "r²SCAN relaxation of the glass in our DFT code, 6 runs (108 atoms): 168 to 344 s each on 16 vCPUs (AMD EPYC).", "levels of the glass in our DFT code, once with HSE06 and twice with dielectric-dependent PBE0, 6 runs (108 atoms): 267 to 700 s each on 16 vCPUs (AMD EPYC, Intel Xeon).", "melt and quench of the insulator on the channel with PET-MAD, 10 runs (220 atoms): 887 to 1,510 s each on 16 vCPUs (AMD EPYC, Intel Xeon).", "r²SCAN relaxation of the stack in our DFT code, 10 runs (220 atoms): 114 to 367 s each on 16 vCPUs (AMD EPYC, Intel Xeon)."]}